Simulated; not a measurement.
{"formula": "AcMgGeBr", "space_group": "R-3m", "property": "band gap", "method": {"name": "HSE06, without phonons or spin–orbit coupling, but for the values that name the coupling", "program": "dft", "known_error": "In our tests on 150 semiconductors to which it gave 1 to 4 eV, HSE06 missed the measured gap by 0.3 eV on average, and was up to about 1 eV too narrow in ionic ones."}, "notes": ["The change that spin–orbit coupling makes to the gap is from HSE06 made self-consistent with it.", "In our tests on 16 gaps under 4 eV, HSE06 with the coupling was 0.2 eV narrower than measured on average, and it can be 1 eV narrower in an ionic crystal.", "Coordinates of k are in the reciprocal axes of the conventional cell."], "structure": {"cell": {"a": 4.559, "c": 40.787}, "sites": [["Ac", "6c", 0, 0, 0.0869], ["Mg", "6c", 0, 0, 0.3108], ["Ge", "6c", 0, 0, 0.3786], ["Br", "6c", 0, 0, 0.2013]], "relaxed_in": "r²SCAN+rVV10", "starting_structure": "a calculated one from the Alexandria database"}, "values": {"band_gap_eV": 1.36, "gap_type": "indirect", "valence_top_at": "Γ", "conduction_bottom_at": "zone-boundary point k = (0.5, 0, 0.5)", "least_direct_gap_eV": 1.56, "least_direct_gap_at": "zone-boundary point k = (0.5, 0, 0.5)", "band_gap_with_spin_orbit_eV": 1.31, "least_direct_gap_with_spin_orbit_eV": 1.56}, "ground_state": {"method": "r²SCAN+rVV10", "program": "dft", "energy_above_hull_meV_per_atom": 1, "band_gap_eV": 1.13, "band_gap_with_spin_orbit_eV": 1.09, "magnetic_order": "none"}, "run_times": {"this_property": ["HSE06 single point with band energies (8 atoms, 100 k-points, bands at 2 k-points): 49 s on 32 vCPUs (Intel Xeon).", "HSE06 single point with band energies (8 atoms, 16 k-points, bands at 1 k-point): 12 s on 16 vCPUs (AMD EPYC).", "HSE06+SOC single point with band energies (8 atoms, 16 k-points, bands at 1 k-point): 2.7 min on 32 vCPUs (Intel Xeon).", "Together these used 1.9 vCPU-hours."]}}